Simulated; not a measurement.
{"material": "amorphous SiO₂/largely crystalline HfO₂ with an oxide layer of 75% Sn and 25% Sc", "family": "dipole layers between amorphous silica and largely crystalline hafnia", "design": {"dopant": "Sc", "codopant": "Sn", "share": 75}, "added_cations_1e14_per_cm2": {"Sc": 1.81, "Sn": 5.44}, "method": "Learned potentials made this structure. NEP89 quenched the two films, and PET-MAD relaxed them, and then, with every mass set to 25 u, melted the middle of the stack at 5000 K, held it at 3200 K for 4.5 ps, cooled it to 1400 K in 9 ps and then to 100 K, and relaxed it. r²SCAN at 500 eV (PAW, Γ point, dipole correction) then relaxed it for up to 12 steps, towards 0.12 eV/Å. Atoms tagged 0 stayed where the potentials put them, and those tagged 2 moved as one body. The undoped stacks' and crystalline oxides' values were calculated beforehand in the DFT code, with the same PAW files. A threshold shift is the vacuum step of a blank, which is the same stack with a layer of HfO₂, less this stack's.", "check_against_measurements": "This method missed its check: for six elements, differences between mean shifts were 0.32 V off, where 0.25 was allowed and predicting no change gives 0.44. That supports a large change's direction, and not its size. The other quantities are unchecked. Measured with Sc alone, in other stacks: −0.05 V for a whole film of its oxide, with fixed charge taken out (Adachi et al., ECS Transactions 11(4), 157, 2007). No measured shift was compared for Sn.", "limits": "There is no silicon channel, gate metal or fixed charge, and the layer was put at the interface by hand. The potentials have no explicit long-range electrostatics. PET-MAD's energies favour large dipoles more than r²SCAN's do, so it probably exaggerates differences between layers. The slab's free faces can set its gap. The melt's height is fixed by an assumed volume for each oxide, which the added thickness mostly repeats.", "note": "This is one small glass. Its step scatters from glass to glass by 0.6 to 1.2 V, depending on the layer, so only the mean of many is a prediction. A state's shares are as the DFT code divides it among the atoms, and another division would give other shares.", "zero_of_the_shifts": "The blank only adds HfO₂ to HfO₂, which should shift nothing, yet its vacuum step lies 0.26 ± 0.05 V from that of the stack with no layer, for an unknown cause. So the zero of these shifts is unsure by about that much, and those from the blank were mostly more negative than the measured ones. This layer's mean shift is negative from the blank and positive from the stack with no layer, so the calculation doesn't show which way it moves a threshold.", "threshold_shift_of_all_cells_V": {"mean": -0.063, "standard_error": 0.071, "cells": 120, "mean_from_the_stack_with_no_layer": 0.221}, "r2SCAN": {"vacuum_step_hafnia_less_silica_eV": -1.37, "slab_gap_eV": 2.553, "highest_filled_state_shares": {"O": 0.93, "Si": 0.0, "Hf": 0.03, "Sn": 0.0, "Sc": 0.04}, "lowest_empty_state_shares": {"O": 0.55, "Si": 0.04, "Hf": 0.05, "Sn": 0.35, "Sc": 0.01}, "threshold_shift_V": 0.079, "largest_force_left_eV_per_angstrom": 1.084, "dopants": {"Sc": {"effective_coordination_number": 4.77, "oxygen_bond_angstrom": 2.075, "share_of_its_oxygens_on_Si": 0.1, "share_of_its_oxygens_on_Hf": 0.9}, "Sn": {"effective_coordination_number": 5.7, "oxygen_bond_angstrom": 2.076, "share_of_its_oxygens_on_Si": 0.33, "share_of_its_oxygens_on_Hf": 0.75}}, "Si_O_Si_bridges": 41, "oxygens_on_one_Si": 14, "O_O_bonds": 0}, "structure_from_the_learned_potentials": {"cell_angstrom": [10.5, 10.5, 29.0], "elements": "O Si O Si O O O Si Si Si Si O O O O O O O Si O O O O O O O O Si Si O O O Si Si Si Si O O O O O Si O Si Si O O Si O O O Si Si Si O O Si O O O O O O O O O O Si Si O O Si O O O Hf Hf O O O O Hf Hf O O Hf O O O Hf Hf O Hf O O O O O O Hf Hf Hf O Hf Hf O O O O O O O O O Hf Hf Hf O O O O Hf Hf O O O Hf O O Hf O Hf Hf O Hf O O O O Hf O O O O O O O O O O Sn O O Sn O O Sc Sn O Sn Sn O O O Sc O Sn", "tags": "00011100100010000111001100100010110000110000111000011111110011111011111012211122112222122111112111222211121111111112222122222211112121212212222211111111111111111111111", "positions_angstrom": [[5.39, 8.342, 5.704], [2.246, 3.444, 5.788], [2.34, 6.485, 7.772], [3.479, 8.86, 10.646], [8.982, 5.051, 10.477], [6.931, 8.415, 12.198], [1.194, 2.421, 5.07], [0.856, 8.887, 6.286], [8.943, 3.899, 9.296], [4.861, 2.137, 6.402], [2.404, 6.354, 6.143], [0.125, 1.775, 7.395], [10.415, 0.228, 10.051], [1.341, 10.381, 5.849], [5.27, 7.155, 8.019], [6.27, 3.005, 6.414], [5.158, 4.375, 8.262], [3.212, 3.549, 9.969], [1.439, 0.633, 10.357], [5.124, 9.323, 14.295], [3.773, 2.955, 5.495], [7.704, 4.504, 8.298], [0.259, 9.8, 13.395], [3.808, 3.061, 12.402], [3.962, 6.274, 5.774], [1.108, 8.76, 7.884], [2.586, 7.656, 10.041], [6.443, 4.4, 7.267], [5.823, 9.786, 6.317], [7.312, 9.922, 5.728], [8.008, 10.223, 10.458], [1.628, 7.661, 5.548], [3.001, 5.79, 15.676], [5.28, 2.408, 12.073], [0.986, 2.712, 8.375], [5.941, 8.342, 8.875], [6.418, 5.698, 6.275], [5.719, 9.681, 7.946], [2.607, 10.095, 10.093], [7.311, 7.734, 16.249], [4.353, 1.982, 7.953], [0.433, 1.247, 5.892], [5.031, 0.62, 5.844], [8.786, 10.09, 6.281], [9.736, 9.494, 14.691], [4.974, 8.716, 10.114], [3.585, 9.056, 12.236], [1.553, 7.498, 8.785], [9.752, 8.802, 6.018], [9.444, 0.815, 5.429], [1.853, 4.984, 5.452], [2.551, 3.048, 11.402], [9.939, 6.361, 10.87], [4.221, 10.187, 13.28], [10.089, 2.403, 13.939], [1.339, 3.96, 11.806], [7.856, 8.635, 10.922], [5.496, 2.551, 10.411], [0.121, 3.906, 9.022], [8.699, 10.322, 7.897], [7.345, 7.955, 9.495], [6.307, 3.315, 12.919], [5.118, 0.821, 12.468], [0.321, 6.722, 9.523], [1.795, 1.732, 9.276], [2.088, 3.343, 7.386], [9.217, 7.796, 11.159], [8.929, 0.554, 9.4], [4.565, 3.107, 9.163], [8.676, 2.223, 9.452], [8.702, 7.566, 19.941], [5.295, 6.881, 6.417], [8.718, 6.059, 17.828], [7.781, 0.617, 23.926], [7.453, 9.367, 22.112], [4.969, 5.727, 19.836], [7.479, 0.629, 18.235], [10.023, 7.892, 15.043], [10.222, 0.622, 23.875], [4.924, 9.373, 21.916], [3.277, 6.171, 18.899], [6.028, 4.384, 14.641], [1.09, 4.117, 22.401], [2.53, 4.116, 23.928], [4.971, 7.621, 23.874], [8.927, 5.867, 23.501], [0.834, 4.195, 20.302], [7.781, 4.117, 23.93], [2.204, 2.367, 22.113], [10.036, 2.428, 19.672], [6.771, 8.278, 14.222], [2.591, 0.76, 16.673], [7.313, 7.709, 18.308], [6.134, 0.643, 20.294], [2.531, 0.616, 23.927], [3.662, 4.086, 20.239], [1.189, 2.434, 18.466], [5.835, 7.658, 20.186], [7.453, 2.368, 22.114], [3.675, 5.866, 23.502], [3.676, 9.365, 23.501], [6.34, 4.118, 22.403], [7.172, 6.198, 14.221], [9.913, 5.897, 19.727], [9.902, 9.345, 19.726], [2.203, 9.367, 22.113], [8.987, 2.431, 17.849], [2.062, 5.611, 14.317], [7.574, 0.893, 16.293], [6.217, 5.837, 18.288], [0.818, 7.618, 20.208], [6.363, 2.373, 18.358], [9.954, 5.033, 14.947], [0.776, 9.301, 18.16], [4.903, 2.444, 19.761], [1.09, 0.617, 22.402], [8.927, 2.367, 23.503], [10.222, 4.122, 23.872], [10.176, 2.374, 21.917], [3.666, 0.787, 19.756], [7.782, 7.617, 23.927], [1.091, 7.617, 22.399], [8.926, 9.367, 23.502], [2.531, 7.615, 23.925], [10.175, 9.376, 21.916], [10.174, 5.876, 21.916], [4.879, 9.557, 19.8], [6.1, 9.486, 18.241], [0.855, 0.508, 20.23], [0.672, 4.17, 13.704], [2.203, 5.866, 22.113], [8.56, 6.092, 15.781], [6.34, 7.617, 22.401], [10.256, 0.285, 15.606], [6.34, 0.616, 22.401], [1.947, 2.792, 14.689], [7.453, 5.866, 22.115], [10.222, 7.622, 23.872], [6.197, 4.111, 20.285], [3.676, 2.366, 23.503], [4.926, 2.373, 21.919], [4.971, 4.121, 23.874], [4.972, 0.618, 23.873], [4.924, 5.876, 21.918], [7.538, 4.228, 16.036], [2.987, 0.348, 14.057], [4.532, 5.641, 15.167], [3.216, 9.018, 18.832], [8.862, 4.148, 19.77], [0.134, 6.083, 12.336], [1.183, 7.502, 13.604], [8.607, 9.326, 18.164], [3.778, 2.929, 18.114], [3.336, 2.533, 16.19], [8.882, 0.711, 19.814], [2.552, 7.193, 16.353], [8.95, 2.055, 15.854], [2.255, 4.269, 18.749], [8.2, 9.613, 14.301], [1.124, 1.01, 14.119], [2.08, 0.42, 18.555], [0.819, 5.807, 18.263], [5.037, 2.86, 15.36], [2.607, 4.503, 16.633], [7.45, 4.101, 18.281], [1.823, 1.49, 11.705], [1.943, 7.565, 18.271]]}, "structure_after_r2SCAN": {"cell_angstrom": [10.5, 10.5, 29.0], "elements": "O Si O Si O O O Si Si Si Si O O O O O O O Si O O O O O O O O Si Si O O O Si Si Si Si O O O O O Si O Si Si O O Si O O O Si Si Si O O Si O O O O O O O O O O Si Si O O Si O O O Hf Hf O O O O Hf Hf O O Hf O O O Hf Hf O Hf O O O O O O Hf Hf Hf O Hf Hf O O O O O O O O O Hf Hf Hf O O O O Hf Hf O O O Hf O O Hf O Hf Hf O Hf O O O O Hf O O O O O O O O O O Sn O O Sn O O Sc Sn O Sn Sn O O O Sc O Sn", "tags": "00011100100010000111001100100010110000110000111000011111110011111011111012211122112222122111112111222211121111111112222122222211112121212212222211111111111111111111111", "positions_angstrom": [[5.39, 8.342, 5.704], [2.246, 3.444, 5.788], [2.34, 6.485, 7.772], [3.473, 8.85, 10.652], [9.014, 5.08, 10.496], [6.829, 8.449, 12.021], [1.194, 2.421, 5.07], [0.856, 8.887, 6.286], [8.952, 3.924, 9.29], [4.861, 2.137, 6.402], [2.404, 6.354, 6.143], [0.125, 1.775, 7.395], [10.405, 0.222, 10.041], [1.341, 10.381, 5.849], [5.27, 7.155, 8.019], [6.27, 3.005, 6.414], [5.158, 4.375, 8.262], [3.268, 3.551, 9.919], [1.415, 0.639, 10.376], [5.208, 9.398, 14.245], [3.773, 2.955, 5.495], [7.704, 4.504, 8.298], [0.672, 9.336, 13.557], [3.89, 2.963, 12.277], [3.962, 6.274, 5.774], [1.108, 8.76, 7.884], [2.538, 7.673, 10.069], [6.443, 4.4, 7.267], [5.823, 9.786, 6.317], [7.312, 9.922, 5.728], [7.994, 10.276, 10.432], [1.628, 7.661, 5.548], [3.201, 6.027, 15.152], [5.377, 2.366, 11.911], [0.986, 2.712, 8.375], [5.941, 8.342, 8.875], [6.418, 5.698, 6.275], [5.719, 9.681, 7.946], [2.613, 10.125, 10.161], [7.375, 7.795, 15.94], [4.353, 1.982, 7.953], [0.433, 1.247, 5.892], [5.031, 0.62, 5.844], [8.786, 10.09, 6.281], [9.835, 9.508, 14.576], [4.95, 8.697, 10.092], [3.628, 9.017, 12.246], [1.553, 7.498, 8.785], [9.752, 8.802, 6.018], [9.444, 0.815, 5.429], [1.853, 4.984, 5.452], [2.596, 3.024, 11.315], [9.936, 6.44, 10.822], [4.354, 10.204, 13.149], [10.203, 2.598, 13.85], [1.412, 4.027, 11.616], [7.854, 8.687, 10.831], [5.576, 2.501, 10.28], [0.121, 3.906, 9.022], [8.699, 10.322, 7.897], [7.38, 7.983, 9.421], [6.435, 3.364, 12.64], [5.3, 0.78, 12.321], [0.281, 6.746, 9.465], [1.788, 1.765, 9.324], [2.088, 3.343, 7.386], [9.204, 7.859, 11.143], [8.926, 0.585, 9.371], [4.595, 3.101, 9.116], [8.686, 2.248, 9.449], [8.751, 7.776, 19.541], [5.295, 6.881, 6.417], [8.725, 6.145, 17.543], [7.839, 0.852, 23.447], [7.511, 9.602, 21.633], [4.967, 5.962, 19.359], [7.462, 0.811, 17.879], [10.009, 8.006, 15.265], [10.28, 0.857, 23.396], [4.982, 9.609, 21.437], [3.332, 6.45, 18.302], [6.202, 4.563, 14.228], [1.148, 4.352, 21.922], [2.588, 4.351, 23.449], [5.029, 7.857, 23.395], [8.984, 6.103, 23.022], [0.883, 4.453, 19.809], [7.839, 4.352, 23.451], [2.261, 2.602, 21.634], [10.074, 2.622, 19.25], [6.826, 8.34, 13.997], [2.375, 1.154, 16.114], [7.316, 7.911, 18.0], [6.132, 0.852, 19.788], [2.589, 0.852, 23.448], [3.68, 4.346, 19.735], [1.204, 2.676, 18.013], [5.864, 7.879, 19.694], [7.511, 2.604, 21.635], [3.733, 6.102, 23.023], [3.734, 9.601, 23.022], [6.398, 4.354, 21.923], [7.409, 6.29, 13.881], [9.961, 6.091, 19.308], [9.932, 9.566, 19.286], [2.261, 9.602, 21.634], [8.976, 2.61, 17.464], [2.364, 5.848, 13.714], [7.57, 0.973, 15.911], [6.235, 6.023, 17.831], [0.881, 7.856, 19.693], [6.361, 2.584, 17.902], [10.425, 5.618, 14.75], [0.777, 9.553, 17.651], [4.911, 2.664, 19.305], [1.147, 0.853, 21.923], [8.985, 2.603, 23.024], [10.28, 4.358, 23.392], [10.234, 2.61, 21.438], [3.672, 1.007, 19.217], [7.839, 7.852, 23.448], [1.148, 7.853, 21.92], [8.984, 9.602, 23.023], [2.588, 7.851, 23.446], [10.232, 9.612, 21.436], [10.232, 6.111, 21.437], [4.863, 9.772, 19.328], [6.111, 9.658, 17.803], [0.882, 0.734, 19.735], [0.735, 4.276, 13.422], [2.261, 6.101, 21.634], [8.649, 6.21, 15.556], [6.398, 7.853, 21.922], [10.263, 0.429, 15.26], [6.398, 0.852, 21.922], [2.12, 3.03, 14.267], [7.511, 6.102, 21.636], [10.28, 7.858, 23.393], [6.215, 4.341, 19.793], [3.734, 2.602, 23.024], [4.983, 2.608, 21.44], [5.029, 4.357, 23.395], [5.029, 0.854, 23.394], [4.982, 6.111, 21.438], [7.771, 4.29, 15.556], [3.178, 0.542, 13.828], [4.768, 5.969, 14.783], [3.24, 9.278, 18.218], [8.906, 4.327, 19.429], [0.209, 6.247, 12.277], [0.936, 7.273, 14.014], [8.612, 9.517, 17.752], [3.761, 3.134, 17.658], [3.468, 2.84, 15.757], [8.904, 0.909, 19.408], [2.347, 7.412, 15.647], [8.833, 2.264, 15.51], [2.268, 4.524, 18.266], [8.413, 9.53, 13.917], [1.354, 1.122, 14.182], [2.064, 0.669, 18.057], [0.846, 6.047, 17.761], [5.199, 3.108, 15.029], [2.745, 4.796, 16.119], [7.471, 4.286, 18.006], [1.739, 1.522, 11.731], [1.928, 7.815, 17.804]]}, "run_times": ["melt and quench of 2 cells with the learned potential PET-MAD, 64 runs (167 atoms): 2,119 to 5,516 s each on 4 vCPUs (AMD EPYC, Intel Xeon).", "r²SCAN relaxation, 127 runs (167 atoms): 116 to 1,240 s each on 16 vCPUs (AMD EPYC, Intel Xeon).", "HSE06 single point, 4 runs (167 atoms): 439 to 842 s each on 16 vCPUs (AMD EPYC, Intel Xeon)."]}